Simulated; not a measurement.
{"formula": "Fe11Si5", "space_group": "Pm-3m", "property": "core-level shift in X-ray photoemission", "of": {"line": "Si 2p", "reference": "silicon, in space group 227"}, "method": {"name": "r²SCAN without spin–orbit coupling, with a core electron lifted to the Fermi level on one atom in a supercell of 32 atoms, and the valence electrons relaxed (ΔSCF). Our own script subtracts the reference crystal's result", "program": "VASP 6.6.1, with our DFT code and pydefect 0.10.1 for a charged supercell's images", "known_error": "Our only tests on magnets were ten lines of Fe, Co, Ni, NiO, Co₃Sn₂S₂, CuBi₂O₄ and VN (to which r²SCAN gives moments), of which divalent Cu's lay 1.5 eV below the measured one, and the others from 0.7 below to 0.4 above, while in ionic oxides without moments most lines were about 1 eV too high."}, "notes": ["The reference is counted from its valence band's top, so the shift is higher than it would be from its Fermi level, by up to its gap. The reference's hole is corrected for its periodic images, and that is subtracted with it.", "The sites of Si are numbered as the structure lists them, and a value without a site is the mean over its atoms.", "A positive shift is a higher binding energy than the reference's. The initial-state part is from the level's depth in the ground state, and the screening part is positive where the hole is screened less well than in the reference. Satellites, vibrations and surfaces are left out.", "The level's depth is from the crystal's own cell, and the screening part from two runs of the supercell with the same settings, with the hole and without. There the hole's atom is a species of its own, and the others may have softer PAW files.", "The reference was calculated at its measured structure.", "The remaining notes are on the crystal's structure and ground state.", "r²SCAN puts the magnetic metals Cr, Fe and Co too low in energy beside many of their compounds, so one that has been made can seem unstable, most of all where that element is among its competing phases.", "r²SCAN can give a metal moments that are too large, or that the real one lacks, and can choose the wrong order."], "caution": "The crystal's structure or ground state is in some doubt; see the notes after the results.", "structure": {"cell": {"a": 5.536}, "sites": [["Fe", "3c", 0, 0.5, 0.5], ["Fe", "8g", 0.2471, 0.2471, 0.2471], ["Si", "1a", 0, 0, 0], ["Si", "1b", 0.5, 0.5, 0.5], ["Si", "3d", 0.5, 0, 0]], "relaxed_in": "r²SCAN", "starting_structure": "a calculated one from the Materials Project"}, "values": {"binding_energy_from_the_fermi_level_eV": 99.37, "binding_energy_shift_eV": 0.58, "initial_state_part_eV": 0.64, "screening_part_eV": -0.07, "binding_energy_from_the_fermi_level_by_site_eV": {"Si1": 99.5, "Si2": 99.37, "Si3": 99.32}, "binding_energy_shift_by_site_eV": {"Si1": 0.71, "Si2": 0.58, "Si3": 0.53}, "initial_state_part_by_site_eV": {"Si1": 0.8, "Si2": 0.64, "Si3": 0.59}, "screening_part_by_site_eV": {"Si1": -0.09, "Si2": -0.06, "Si3": -0.06}, "counted_from": "the Fermi level", "reference_counted_from": "the valence band's top"}, "ground_state": {"method": "r²SCAN", "program": "our DFT code", "energy_above_hull_meV_per_atom": 64, "magnetic_order": "ferromagnetic", "kind_of_order_is_decided_in_this_method": false}, "notes_on_the_results": {"notes": ["The spins were started in the crystal's ferromagnetic order. The reference, silicon, is calculated with no moments allowed, so any shift includes what the moments themselves do.", "The remaining notes are on the crystal's structure and ground state.", "The magnetic order is undecided, since the lowest states are too close to rank with confidence."]}, "run_times": {"this_property": ["Our DFT code, r²SCAN DFPT permittivity and Born charges with their ground state (2 atoms, 9×9×9 k-mesh, 9×9×9 k-mesh for the density and further k-points of its own for the field's response): 3 s on 4 vCPUs (AMD EPYC).", "pydefect, image-charge correction: 2 s on 4 vCPUs (AMD EPYC).", "Its runs, timed or not, include those on its reference."]}}